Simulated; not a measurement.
{"formula": "LaSe2", "space_group": "P2_1/c", "property": "point defect", "of": {"defect": "Br on Se's site", "site": ["Se", "4e", 0.1344, 0.7418, 0.1253]}, "method": {"name": "HSE06 supercell at one k-point, with the atoms held where r²SCAN+rVV10 left them after a search in PBEsol, and corrected for its size", "program": "VASP 6.6.1, with our DFT code for the band gap and the permittivities, and pydefect 0.10.1 for the correction", "known_error": "Twenty donors' levels were 0.13 eV from measured ones on average, but the eight deeper than 0.1 eV were 0.3 off and the worst 1.2."}, "notes": ["Only the nearest neighbours are listed, so longer bonds may be left out.", "A shallow level's depth isn't the hybrid's own, since the model takes its mass and permittivity from the study in r²SCAN."], "caution": "Some of these results are doubtful; see the notes after them.", "structure": {"cell": {"a": 8.585, "b": 4.262, "c": 8.516, "beta": 90.16}, "sites": [["La", "4e", 0.2236, 0.2211, 0.3727], ["Se", "4e", 0.1344, 0.7418, 0.1253], ["Se", "4e", 0.4978, 0.6762, 0.384]], "relaxed_in": "r²SCAN+rVV10", "starting_structure": "a calculated one from the Materials Project"}, "values": {"host_band_gap_eV": 0.68, "stable_charges": [1, 0], "further_charges_may_be_stable": true, "transition_levels": [{"charges": "+1/0", "above_valence_band_eV": 0.68, "below_conduction_band_eV": 0.0, "kind": "shallow donor"}]}, "ground_state": {"method": "r²SCAN+rVV10", "program": "our DFT code", "energy_above_hull_meV_per_atom": 0, "magnetic_order": "none"}, "notes_on_the_results": {"notes": ["Charges from +1 to −1 were calculated, in a supercell of 48 atoms whose images lie 12.0 Å apart. There, at one mean-value k-point, away from Γ, VASP relaxed nine defect structures with PBEsol, and then, with r²SCAN+rVV10, the best at each charge that the defect held. A relaxation stops, often at its first step in the second functional, once it is predicted to gain under 4 meV more in the first or 8 meV in the second, and that gain is counted. One that runs out of steps may have up to 50 meV left. The size correction (after Kumagai and Oba) uses a static permittivity of 17 to 41 by axis. Of two sites it is on the one that is lowest at a charge of +1, by 0.04 eV in PBEsol. Its other charges were started only there, and on another site its levels may differ.", "VASP then ran HSE06 on two of the defect's structures and on the perfect cell, with the atoms held. Those are the states that were stable in r²SCAN or might become so, and the hybrid hasn't tested any other charge. The valence-band top is the perfect cell's highest level, moved by r²SCAN's step from its k-point to the true top, and the gap of 0.7 eV is HSE06's by our DFT code.", "As the Fermi level rises through the gap, the defect's charge goes from +1 to 0. (+1/0) is shallow: no deeper state of its electron was found, and a hydrogen-like model with a calculated band mass of 0.41 free-electron masses binds it by under 0.01 eV. No negative state was found to be stable in the gap.", "Counting from the valence-band top, the study from r²SCAN+rVV10's energies, in the same gap, has (+1/0) shallow, under 0.01 eV from the conduction-band bottom by a hydrogen-like model.", "At a charge of +1, it has 5 La at 3.13 to 3.34 Å and 6 Se at 3.67 to 3.78 Å, where Se had 5 La at 3.02 to 3.23 Å and 6 Se at 3.66 to 3.83 Å.", "In HSE06 some of the charge is in a band at a charge of 0, so that state is left out.", "Much of the conduction-band bottom lies on La, whose 4f levels r²SCAN+rVV10 misplaces, so the defect's levels are less sure than usual. At a charge of −1 the extra electrons spread widely from each of the search's usual starting structures that settled in PBEsol, whose conduction band lies too low. So four distorted starting structures were relaxed again at a k-point where that band lies 0.13 eV higher. None gave a settled structure with those electrons localised in the gap. A DX centre isn't ruled out.", "These further numbers aren't settled. A state at a charge of 0 isn't counted, since some of the charge is in a band. If it is counted, then by HSE06's own states, at +1 and 0, (+1/0) lies 0.49 eV inside the conduction band. The energy of so spread an electron depends on the cell. At its one k-point, the perfect crystal's lowest empty level lies 0.71 eV above the conduction-band bottom, and the electron gains up to 0.10 eV by exchange with itself.", "The remaining notes are on the crystal's structure and ground state.", "In r²SCAN+rVV10, a gap as narrow as this crystal's is often half the real one, or less."]}, "run_times": {"this_property": ["Our DFT code, r²SCAN single point, 2 runs (12 atoms): 10 s (36 k-points) and 18 s (108 k-points) on 4 vCPUs (AMD EPYC).", "Our DFT code, r²SCAN single point with band energies (12 atoms, 72 k-points, bands at 147 k-points): 20 s on 16 vCPUs (AMD EPYC).", "Our DFT code, r²SCAN single point with band energies, 3 runs (12 atoms, 72 k-points): from 13 s (bands at 4 k-points) to 19 s (bands at 31 k-points) on 4 vCPUs (AMD EPYC), summing to 49 s.", "Our DFT code, HSE06 single point with band energies (12 atoms, 72 k-points, bands at 2 k-points): 6.6 min on 16 vCPUs (AMD EPYC).", "Our DFT code, r²SCAN DFPT Γ-point phonons, permittivity and Born charges with their ground state (12 atoms, 72 k-points, 270-point k-mesh for the density and further k-points of its own for the field's response): 4.4 min on 16 vCPUs (AMD EPYC).", "pydefect, finite-size charge corrections, 9 runs: 2 s each on 4 vCPUs, summing to 18 s.", "Its runs, timed or not, include those on the perfect crystal, and the semilocal search for the defect's structures."]}}